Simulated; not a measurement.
{"formula": "Sr28In11", "space_group": "Imm2", "property": "relaxed structure and formation energy", "method": {"name": "r²SCAN", "program": "dft", "known_error": "On alloys and other crystals with few anions or none in our tests, it missed measured formation enthalpies by 0.05 eV per atom and volumes by 1.5% on average. Its competing phases and elements may have used any of our builds. Put on one zero, their energies agreed within 0.13 meV per atom in nine of ten, but about one magnetic run in fifty ended in another state."}, "notes": ["A learned potential took the relaxation's first steps, and DFT finished it. No distortion of lower symmetry was looked for, except any that an order of spins or orbitals brings, so the crystal may be unstable against one.", "The hull is built from a list of measured and predicted phases of these elements, in the same method. Most of those were relaxed by a learned potential and then loosely by DFT, which in a few left the potential's cell as it was.", "The states at the Fermi level are averaged over about 0.1 eV.", "A label such as Sr1 counts that element's sites, in the structure's order.", "The formation energy is relative to fcc Sr (ferromagnetic in r²SCAN, unlike the real metal; the moments lower that metal by about 8 meV per Sr atom) and tetragonal In.", "Our list of phases has no other structure of this formula, so none was compared."], "caution": "Some of these results are doubtful; see the notes after them.", "values": {"formation_energy_eV_per_atom": -0.39, "energy_above_hull_meV_per_atom": 0, "cohesive_energy_eV_per_atom": 2.35, "band_gap_eV": 0.0, "states_at_fermi_level_per_eV_per_atom": 0.23, "unenhanced_sommerfeld_coefficient_mJ_per_K2_per_mol_of_atoms": 0.55, "density_g_per_cm3": 3.83, "volume_Å3_per_atom": 41.35, "magnetic_order": "ferromagnetic", "kind_of_order_is_decided_in_this_method": false, "net_moment_μB_per_formula_unit": 0.99, "dimensions_of_bonding": 3, "is_polar": true, "nearest_neighbours_Å": {"Sr–In": 3.34}, "neighbours": {"Sr1": "5 In (1 at 3.36 and 4 at 4.21 Å) and 10 Sr at 3.90 to 4.30 Å", "Sr2 and Sr11": "4 In at 3.34 to 3.69 Å and 8 Sr at 3.84 to 4.24 Å [distorted cuboctahedron]", "Sr3": "4 In (1 at 3.42, 1 at 3.63 and 2 at 3.66 Å) and 8 Sr at 3.88 to 4.30 Å", "Sr4": "3 In at 3.47 Å and 6 Sr (3 at 3.88, 2 at 3.95 and 1 at 4.06 Å)", "Sr5": "3 In (1 at 3.49 and 2 at 3.54 Å) and 6 Sr at 3.85 to 4.03 Å", "Sr6": "4 In (1 at 3.39, 1 at 3.48 and 2 at 3.68 Å) and 8 Sr at 3.85 to 4.24 Å", "Sr7": "3 In (1 at 3.37 and 2 at 3.91 Å) and 9 Sr at 3.92 to 4.30 Å", "Sr8": "4 In (1 at 3.43, 2 at 3.63 and 1 at 3.84 Å) and 7 Sr at 3.89 to 4.30 Å", "Sr9": "3 In (1 at 3.42 and 2 at 3.44 Å) and 6 Sr at 3.89 to 4.20 Å", "Sr10": "3 In (1 at 3.45 and 2 at 3.61 Å) and 8 Sr at 3.84 to 4.30 Å", "Sr12": "3 In (1 at 3.37 and 2 at 3.77 Å) and 9 Sr at 3.94 to 4.37 Å", "Sr13": "4 In (1 at 3.43, 2 at 3.58 and 1 at 4.22 Å) and 6 Sr at 3.88 to 4.41 Å", "Sr14": "3 In (1 at 3.42 and 2 at 3.50 Å) and 7 Sr at 3.89 to 4.41 Å", "Sr15": "3 In (1 at 3.39 and 2 at 3.68 Å) and 8 Sr at 3.85 to 4.24 Å", "In1, In3 and In5": "9 Sr at 3.36 to 3.91 Å", "In2 and In4": "8 Sr at 3.39 to 3.84 Å [distorted cube]", "In6": "10 Sr (7 at 3.34 to 3.66 and 3 at 4.21 to 4.22 Å)"}, "lowest_mixture_of_other_formulas": [{"formula": "Sr8In3", "space_group": "P-1", "share_of_atoms": 0.846, "formation_energy_eV_per_atom": -0.372, "structure_is_by_analogy": true}, {"formula": "Sr2In", "space_group": "Pnma", "share_of_atoms": 0.154, "formation_energy_eV_per_atom": -0.422, "structure_is_by_analogy": true}], "energy_above_that_mixture_meV_per_atom": -10}, "measured": ["Measured at an unlisted temperature: a = 5.826 Å, b = 66.878 Å and c = 8.235 Å (Zeitschrift für Naturforschung B 59, 619, 2004; COD 7222695). The relaxed volume is 0.5% larger. In the measured cell, the relaxed fractional coordinates put every atom within 0.06 Å of its measured place.", "Measured: volume 41.14 Å³/atom (diffraction)."], "structure": {"cell": {"a": 5.821, "b": 67.354, "c": 8.227}, "sites": [["Sr", "2a", 0, 0, 0], ["Sr", "2b", 0, 0.5, 0.1852], ["Sr", "4d", 0, 0.0437, 0.6195], ["Sr", "4d", 0, 0.0596, 0.0727], ["Sr", "4d", 0, 0.1175, 0.7717], ["Sr", "4d", 0, 0.1369, 0.2123], ["Sr", "4d", 0, 0.1761, 0.8349], ["Sr", "4d", 0, 0.2243, 0.2207], ["Sr", "4d", 0, 0.2377, 0.7536], ["Sr", "4d", 0, 0.2942, 0.0751], ["Sr", "4d", 0, 0.3178, 0.6507], ["Sr", "4d", 0, 0.3532, 0.0331], ["Sr", "4d", 0, 0.4038, 0.6582], ["Sr", "4d", 0, 0.4169, 0.1335], ["Sr", "4d", 0, 0.4702, 0.7857], ["In", "2a", 0, 0, 0.4089], ["In", "4d", 0, 0.091, 0.4069], ["In", "4d", 0, 0.1799, 0.4267], ["In", "4d", 0, 0.2733, 0.4581], ["In", "4d", 0, 0.3605, 0.4385], ["In", "4d", 0, 0.457, 0.3886]], "relaxed_in": "r²SCAN", "before_relaxation": {"source": "a measured one from the Crystallography Open Database", "space_group": "Imm2", "cell": {"a": 5.826, "b": 66.878, "c": 8.235}, "sites": [["Sr", "2a", 0, 0, 0], ["Sr", "2b", 0, 0.5, 0.1857], ["Sr", "4d", 0, 0.0434, 0.6209], ["Sr", "4d", 0, 0.0596, 0.0746], ["Sr", "4d", 0, 0.1172, 0.771], ["Sr", "4d", 0, 0.1366, 0.2066], ["Sr", "4d", 0, 0.1764, 0.8312], ["Sr", "4d", 0, 0.2245, 0.2139], ["Sr", "4d", 0, 0.2375, 0.746], ["Sr", "4d", 0, 0.2938, 0.0678], ["Sr", "4d", 0, 0.3181, 0.6458], ["Sr", "4d", 0, 0.3535, 0.0302], ["Sr", "4d", 0, 0.404, 0.6594], ["Sr", "4d", 0, 0.4168, 0.1346], ["Sr", "4d", 0, 0.4699, 0.7902], ["In", "2a", 0, 0, 0.4127], ["In", "4d", 0, 0.0909, 0.4084], ["In", "4d", 0, 0.1802, 0.4243], ["In", "4d", 0, 0.2731, 0.4516], ["In", "4d", 0, 0.3609, 0.4363], ["In", "4d", 0, 0.4566, 0.3916]]}}, "notes_on_the_results": {"notes": ["The relaxed crystal is itself among the listed phases, one from the Materials Project, and the Materials Project or the COD lists a sample in its space group.", "The magnetic order is undecided, since a rougher run with opposed spins, which are slight within the atomic spheres, ended near or below parallel spins and wasn't followed up. DFT often gives a metal weak moments that the real one lacks, so this one's may not be real."]}, "run_times": {"relaxation_and_ground_state": ["The learned potential PET-MAD, first guess at the structure, which DFT may not use (39 atoms): 14 s on 4 vCPUs (AMD EPYC).", "r²SCAN single point, 7 runs (39 atoms): from 49 s (48 k-points, light settings) to 4.0 min (48 k-points, spin-polarised, light settings) on 16 vCPUs (AMD EPYC), summing to 17 min.", "r²SCAN single point (78 atoms, 30 k-points, spin-polarised, light settings): 9.1 min on 32 vCPUs (AMD EPYC).", "r²SCAN relaxation, 5 runs (39 atoms): from 89 s (96 k-points, 2 steps) to 22 min (49 k-points, spin-polarised, 5 steps) on 16 vCPUs (AMD EPYC), summing to 40 min.", "r²SCAN single point with band energies, 2 runs (39 atoms, 81 k-points, spin-polarised): 9.2 min (bands at 30 k-points) and 14 min (bands at 62 k-points) on 16 vCPUs (AMD EPYC).", "Together these used 26 vCPU-hours."]}}